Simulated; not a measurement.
{"formula": "SiSe2", "space_group": "I-42d", "property": "phonon spectrum", "method": {"name": "harmonic phonons by finite displacements in r²SCAN+rVV10", "program": "The DFT code for the forces and phonopy 4.13 for the dynamical matrices, with our own scripts for the force constants, their interpolation and the sums", "known_error": "In our tests of r²SCAN on insulators without moments, the highest optical frequency at Γ, without any longitudinal shift, was typically 1.3% from the measured one (91 crystals) and the entropy at 298 K 1.2% (62), with nine in ten within about 6 and 4%, but one soft polar mode was 30% too low. Those tests had phonopy's usual interpolation, and not this one, which hasn't been tested against measurement. It's least sure for the softest sound waves, which it can make too stiff or too soft, and so for the displacements, above all in layers, chains or molecules."}, "notes": ["The force constants are from frozen waves at 4 distinct wavevectors, on a superlattice that is at least 11 Å across.", "The LO–TO splitting is from Born charges and ε∞ found by perturbation theory with r²SCAN.", "The optical frequencies at Γ are without the shift of the longitudinal modes.", "The sums over the modes are given whether or not the crystal survives to each temperature, and leave out anharmonicity and thermal expansion.", "An instability between the calculated wavevectors could be missed, as could a weak one to a uniform strain.", "The Debye temperature is that of a Debye spectrum with the same mean frequency, and can lie far from the usual one, which rests on the sound waves.", "Wavevectors q are in the reciprocal axes of the conventional cell.", "The remaining notes are on the crystal's structure and ground state.", "The gap in r²SCAN+rVV10 is typically 20 to 30% too narrow, by our tests."], "structure": {"cell": {"a": 5.784, "c": 9.17}, "sites": [["Si", "4a", 0, 0, 0], ["Se", "8d", 0.2334, 0.25, 0.125]], "relaxed_in": "r²SCAN+rVV10", "starting_structure": "a calculated one from the Alexandria database"}, "values": {"has_imaginary_modes": false, "highest_frequency_cm-1": 495, "optical_frequencies_at_gamma_cm-1": [75, 75, 105, 132, 151, 151, 185, 189, 229, 344, 391, 391, 401, 450, 450], "highest_longitudinal_frequency_at_gamma_cm-1": 467, "frequencies_at_zone_boundary_cm-1": {"q = (1/2, 0, 1/2)": [42, 49, 76, 77, 87, 105, 119, 135, 139, 172, 204, 226, 354, 386, 395, 439, 450, 477], "q = (0, 0, 1)": [59, 59, 100, 100, 105, 105, 116, 116, 134, 134, 216, 216, 380, 380, 393, 393, 495, 495], "q = (1/2, 1/2, 0)": [66, 66, 71, 71, 91, 91, 118, 118, 164, 164, 218, 218, 364, 364, 440, 440, 453, 453]}, "dispersion_cm-1": {"(ζ, 0, 0)": {"ζ = 0": [0, 0, 0, 75, 77, 105, 132, 151, 151, 185, 189, 229, 344, 391, 401, 423, 450, 467], "ζ = 1/4*": [31, 41, 48, 74, 78, 97, 124, 142, 153, 180, 195, 229, 346, 390, 398, 431, 449, 470], "ζ = 1/2*": [49, 71, 73, 76, 81, 86, 121, 130, 151, 168, 206, 226, 356, 387, 393, 436, 453, 478], "ζ = 3/4*": [58, 63, 87, 87, 98, 100, 115, 123, 141, 151, 214, 220, 373, 382, 392, 407, 481, 489], "ζ = 1": [59, 59, 100, 100, 105, 105, 116, 116, 134, 134, 216, 216, 380, 380, 393, 393, 495, 495]}, "(ζ, ζ, 0)": {"ζ = 0": [0, 0, 0, 75, 77, 105, 132, 151, 151, 185, 189, 229, 344, 391, 401, 423, 450, 467], "ζ = 1/8*": [27, 30, 33, 75, 77, 102, 126, 148, 151, 182, 192, 229, 345, 388, 405, 425, 452, 465], "ζ = 1/4*": [50, 54, 58, 75, 81, 92, 116, 141, 153, 176, 201, 228, 349, 382, 415, 432, 456, 460], "ζ = 3/8*": [65, 65, 66, 76, 81, 99, 104, 132, 157, 170, 210, 224, 356, 373, 428, 441, 453, 457], "ζ = 1/2": [66, 66, 71, 71, 91, 91, 118, 118, 164, 164, 218, 218, 364, 364, 440, 440, 453, 453]}, "(0, 0, ζ)": {"ζ = 0": [0, 0, 0, 75, 75, 105, 139, 151, 151, 185, 189, 229, 390, 391, 391, 401, 450, 450], "ζ = 1/4*": [26, 26, 33, 76, 76, 105, 135, 148, 148, 180, 192, 229, 389, 389, 389, 401, 458, 458], "ζ = 1/2*": [48, 48, 64, 79, 79, 103, 128, 140, 140, 168, 199, 227, 385, 385, 389, 399, 474, 474], "ζ = 3/4*": [58, 58, 89, 91, 91, 102, 125, 128, 128, 151, 208, 223, 381, 381, 390, 396, 489, 489], "ζ = 1": [59, 59, 100, 100, 105, 105, 116, 116, 134, 134, 216, 216, 380, 380, 393, 393, 495, 495]}}, "density_of_states": {"bin_width_cm-1": 25, "percent_of_modes": [0, 3, 13, 14, 9, 7, 8, 2, 7, 3, 0, 0, 0, 0, 6, 7, 5, 5, 8, 3]}, "mean_frequency_cm-1": 219, "mean_frequency_by_element_cm-1": {"Si": 364, "Se": 146}, "debye_temperature_of_the_mean_frequency_K": 420, "widest_gap_cm-1": 115, "branch_groups": [{"branches": 12, "range_cm-1": [0, 229], "kinetic_energy_percent": {"Se": 91}}, {"branches": 6, "range_cm-1": [344, 495], "kinetic_energy_percent": {"Si": 82, "Se": 18}}], "zero_point_energy_meV_per_atom": 40.7, "vibrational_free_energy_meV_per_atom": {"50 K": 40, "100 K": 36, "200 K": 17, "298 K": -11, "600 K": -138, "1000 K": -365}, "vibrational_entropy_J_per_K_mol_atoms": {"50 K": 4.4, "100 K": 11.8, "200 K": 23.4, "298 K": 31.7, "600 K": 48.0, "1000 K": 60.5}, "isochoric_heat_capacity_J_per_K_mol_atoms": {"50 K": 7.7, "100 K": 13.6, "200 K": 19.6, "298 K": 22.1, "600 K": 24.1, "1000 K": 24.6}, "isochoric_specific_heat_at_298_K_J_per_g_K": 0.356, "mean_on_site_force_constant_N_per_m": {"Si": 246, "Se": 145}, "rms_displacement_along_one_axis_at_298_K_Å": {"Si": 0.097, "Se": 0.11}, "rms_displacement_along_one_axis_at_0_K_Å": {"Si": 0.049, "Se": 0.046}, "rms_displacement_by_axis_at_298_K_Å": {"Si": {"c": 0.095, "perpendicular to c": 0.098}, "Se": {"c": 0.118, "perpendicular to c": 0.106}}}, "measured": ["Measured on SiSe2 (bulk chain structure of edge-sharing tetrahedra, Ibam): highest zone-centre phonon 515 cm⁻¹ (Raman).", "Measured on SiSe2 (phase not stated): standard entropy 94.2 J/(mol K) (298 K).", "Measured on SiSe2 (phase not stated): standard entropy 94 J/(mol K) (298 K)."], "ground_state": {"method": "r²SCAN+rVV10", "program": "dft", "energy_above_hull_meV_per_atom": 0, "magnetic_order": "none"}, "notes_on_the_results": {"notes": ["For the interpolation, each force constant, apart from the dipoles' part, which is summed by Ewald's method, is shared among its pair's periodic images, with weights that fall as the seventh power of their distance, and the shares are then adjusted to meet Born and Huang's conditions of rotational invariance and zero stress. That leaves the modes at the superlattice's own wavevectors as they were calculated.", "The zone's boundary is listed only where a wave doubles the cell. The softest mode there has 86% of its kinetic energy on Se and 14% on Si. Se moves furthest.", "The dispersion's lines are in the reciprocal axes of the conventional cell, and run from Γ up to the wave that doubles the primitive cell. A point with * is interpolated, which is least sure for the lowest branches, and can make a real mode imaginary, or an imaginary one real. At ζ = 0 the longitudinal modes have their shift for that direction."]}, "run_times": {"this_property": ["r²SCAN+rVV10 single point, 7 runs (6 atoms, 128 k-points): 15 to 33 s each on 4 vCPUs, summing to 3.2 min.", "r²SCAN+rVV10 single point, 17 runs (12 atoms, 64 k-points): 6 to 22 s each on 16 vCPUs, summing to 4.5 min.", "r²SCAN DFPT permittivity and Born charges with their ground state (6 atoms, 5×5×5 k-mesh, further k-points of its own for the field's response): 22 s on 4 vCPUs (Intel Xeon).", "phonopy, phonon spectrum and thermal properties from given force constants (6 atoms): 2 s on 4 vCPUs (AMD EPYC).", "phonopy, phonon spectrum and thermal properties from given force constants (6 atoms): 4 s on 1 vCPU (Intel Xeon).", "phonopy, phonon density of states from given force constants (6 atoms): 1 s on 1 vCPU (Intel Xeon).", "phonopy, phonon dispersion from given force constants (6 atoms): 1 s on 1 vCPU (Intel Xeon).", "Together these used 86 vCPU-minutes."]}}